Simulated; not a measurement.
{"formula": "Ca3Mg2Al4", "space_group": "C2/m", "property": "orbital make-up of the electronic states", "method": {"name": "r²SCAN, with Löwdin's projections of the states", "program": "our DFT code", "known_error": "In our tests on 61 crystals, our DFT code and VASP agreed within 0.05 eV on a centre and 1 point on a share nine times in ten, but another choice of orbitals often changes a share by 10 to 60% of itself, and typically moves a centre by 0.1 eV, or by 0.3 for an early metal's d and 0.7 for a metal's p."}, "notes": ["Our DFT code projects the states on free atoms' orbitals, made orthogonal by Löwdin's method, and our own script averages over energy, so counts and shares are approximate.", "A shell's centre is the mean energy of the middle 80% of its filled states, over all its element's atoms, and its marks are the means around their 10% and 90% points. Its count includes its share of the bonds, so a formally empty shell has one too.", "Energies are from the Fermi level, and states are counted down to −17 eV. A shell may have gaps between its marks, so its centre is a mean and needn't be a level. Weight in a distant band can pull a mark far out, and the centre too.", "Densities of states are of both spins, and are converged to about 5%, except beside narrow peaks and in dips. Those at the Fermi level are averaged over about 0.1 eV, so beside a steep edge they take in its tail.", "The rest of the states lies in shells that aren't named, such as most elements' outer s, or in no orbital, as between the atoms. Most metals' empty p shells aren't projected on, so their neighbours' counts and shares take in part of that weight.", "The empty d shell of Ca is projected on for the shares, and not for the counts.", "The d shell of Ca is wide enough to take in part of the neighbours' states, so its weight at the Fermi level can be too high."], "structure": {"cell": {"a": 11.14, "b": 4.838, "c": 9.139, "beta": 117.99}, "sites": [["Ca", "2a", 0, 0, 0], ["Ca", "4i", 0.3444, 0, 0.3247], ["Mg", "4i", 0.3521, 0, 0.6812], ["Al", "4i", 0.0388, 0, 0.378], ["Al", "4i", 0.2437, 0, 0.9185]], "relaxed_in": "r²SCAN", "starting_structure": "a calculated one from the Alexandria database"}, "values": {"filled_shells": {"Al 3p": {"electrons_per_atom": 3.0, "centre_eV": -2.06, "lower_mark_eV": -4.9, "upper_mark_eV": -0.6}}, "states_at_the_fermi_level_per_eV_per_atom": 0.33, "mean_states_per_eV_per_atom_in_ranges_from_the_fermi_level": {"−1.5 to 0 eV": 0.5, "−0.3 to 0 eV": 0.3, "0 to 0.3 eV": 0.38, "0 to 1.5 eV": 0.46}, "shares_at_the_fermi_level_percent": {"Ca 3d": 38, "Al 3p": 35, "the rest": 26}, "states_at_the_fermi_level_per_eV_per_atom_of_its_element": {"Ca 3d": 0.38, "Al 3p": 0.26}}, "ground_state": {"method": "r²SCAN", "program": "our DFT code", "energy_above_hull_meV_per_atom": 78, "magnetic_order": "none"}, "notes_on_the_results": {"notes": ["Within 1.5 eV of the Fermi level the density of states, per eV and atom and averaged over about 0.1 eV, is highest (0.68) at −1.10 eV. It stays above half of that from −2.98 to −0.43 eV, which reaches beyond those 1.5 eV. Within 1.5 eV of the Fermi level it is lowest (0.30) at −0.25 eV."]}, "run_times": {"this_property": ["Our DFT code, r²SCAN single point with density of states, 2 runs (9 atoms, 9×9×9 k-mesh, 16×16×16 k-mesh for the density of states): 41 to 54 s each on 16 vCPUs (AMD EPYC).", "Of these, the runs added for the analysis of the shells (methods run: r²SCAN) used 14 vCPU-minutes.", "Of these, the runs added for the analysis of the Fermi level (methods run: r²SCAN) used 11 vCPU-minutes.", "A calculation may also rest on runs that weren't added for it."]}}